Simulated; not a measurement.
{"formula": "ZnSe", "space_group": "F-43m", "property": "a dopant's or impurity's charge states, levels and formation energy", "of": {"defect": "interstitial Cr"}, "series": ["Guests between the atoms in ZnSe (F-43m)", "Cr between the atoms in different crystals"], "results": {"r²SCAN": {"method": {"name": "r²SCAN supercell at one k-point, searched from several starting structures in PBEsol, corrected for its size, and set against HSE06's band edges, with the energies of the states that are stable or nearly so from a larger supercell of 128 atoms", "program": "VASP 6.6.1 for the supercells and the alignment of the band edges, and our DFT code for the host's permittivities, gap in HSE06 and competing phases, with our own scripts for the search, the relaxations and the size correction", "known_error": "As it's run here, against 10 measured levels of interstitials (all in Si or Ge), this method was 0.08 eV off on average, or 7% of the gap (18% at worst), where guessing mid-gap is 27% off. Any that it didn't find in the gap (2) count as at its edge. That passed our mark. The tests of the method as it's run here weren't blind: the calculation, and our rules for which values count, were refined after results on those cases had been seen, though nothing was fitted to them. Formation energies were checked only for 8 interstitial 3d metals in Si, and were 0.43 eV (16%) from measured ones on average, and mostly too low.", "formation_energies": "They are VASP's, all raised by 0.03 eV, which is our DFT code's difference from it on single points at a charge of +1, each with its own elements. That is because VASP's PAW files here are lighter."}, "values": {"host_band_gap_in_HSE06_eV": 2.42, "stable_charges": [2, 1, 0], "further_charges_may_be_stable": true, "transition_levels": [{"charges": "+2/+1", "above_valence_band_eV": 0.74, "below_conduction_band_eV": 1.68}, {"charges": "+1/0", "above_valence_band_eV": null, "below_conduction_band_eV": null}], "formation_energy_with_fermi_level_at_valence_band_top_eV": {"+3": -0.13, "+2": -0.27, "+1": 0.48, "0": null}, "formation_energy_with_fermi_level_in_mid_gap_eV": 1.69, "growth_for_these_energies": {"favours_the_defect": "most", "chemical_potentials_from_elements_at_0_K_eV": {"Cr": 0.0}, "in_equilibrium_with": ["elemental Cr"]}, "unpaired_electrons": {"+2": 4, "+1": 5}, "capture_of_a_carrier": {"charge_before": 2, "captures": "electron", "zero_phonon_line_eV": 1.68, "relaxation_energy_eV": 0.44, "mean_phonon_energy_meV": null, "huang_rhys_factor": null, "classical_barrier_to_nonradiative_capture_eV": null, "emission_peak_if_radiative_eV": 1.24, "emission_width_at_300_K_eV": null}}, "bader_charges": {"method": "Bader's partition of r²SCAN's density in our DFT code, on VASP's structures and spins, in units of e. They are usually much smaller than formal charges.", "by_the_cell's_charge": {"+2": {"guest": 1.09, "nearest_neighbours": [{"element": "Zn", "count": 4, "mean_charge": 0.79, "in_the_perfect_crystal": 0.84}, {"element": "Se", "count": 6, "mean_charge": -0.85, "in_the_perfect_crystal": -0.84}]}, "+1": {"guest": 0.79, "nearest_neighbours": [{"element": "Zn", "count": 6, "mean_charge": 0.82, "in_the_perfect_crystal": 0.84}, {"element": "Se", "count": 4, "mean_charge": -0.9, "in_the_perfect_crystal": -0.84}]}}}, "second_code": {"method": "Our DFT code repeated the stable states in r²SCAN as single points on VASP's structures and spins, with its own PAW files and its own energies of the elements. It then searched each for a lower electronic state, with the spin free and the atoms held. The structures, the band edges, any change in a larger supercell and any hydrogen-like estimate are taken from the first calculation, so those aren't checked.", "levels_above_valence_band": {"(+2/+1)": {"VASP_eV": 0.74, "dft_eV": 0.79, "difference_as_percent_of_the_gap": 2.0}}, "formation_energy_from_the_elements_in_mid_gap": {"VASP_eV": 1.66, "dft_eV": 1.69, "difference_as_percent": 1.9}, "search_by_charge": {"+2": "It found no state more than 0.05 eV lower.", "+1": "It found no state more than 0.05 eV lower."}}}, "HSE06": {"method": {"name": "HSE06 supercell at one k-point, with the atoms relaxed from where r²SCAN left them after a search in PBEsol, and corrected for its size, with r²SCAN's changes of energy in a larger supercell of 128 atoms", "program": "Our DFT code, after the semilocal runs in VASP 6.6.1, with our own scripts for the search, the relaxations and the size correction", "known_error": "As it's run here, against 9 measured levels of interstitials (all in Si or Ge), this method was 0.13 eV off on average, or 12% of the gap (28% at worst), where guessing mid-gap is 26% off. Any that it didn't find in the gap (2) count as at its edge. That missed our pass mark, since it lacked over a fifth of the levels. It gave no value for 1 more. The tests of the method as it's run here weren't blind: the calculation, and our rules for which values count, were refined after results on those cases had been seen, though nothing was fitted to them."}, "values": {"host_band_gap_eV": 2.42, "stable_charges": [2, 1, 0], "further_charges_may_be_stable": true, "transition_levels": [{"charges": "+2/+1", "above_valence_band_eV": 0.82, "below_conduction_band_eV": 1.6}, {"charges": "+1/0", "above_valence_band_eV": null, "below_conduction_band_eV": null}], "capture_of_a_carrier": {"charge_before": 2, "captures": "electron", "zero_phonon_line_eV": 1.6, "relaxation_energy_eV": 0.48, "mean_phonon_energy_meV": null, "huang_rhys_factor": null, "classical_barrier_to_nonradiative_capture_eV": null, "emission_peak_if_radiative_eV": 1.12, "emission_width_at_300_K_eV": null}}}, "DD-RSH-CAM": {"method": {"name": "DD-RSH-CAM supercell at one k-point, with the atoms relaxed from where r²SCAN left them after a search in PBEsol, and corrected for its size, with r²SCAN's changes of energy in a larger supercell of 128 atoms", "program": "Our DFT code, after the semilocal runs in VASP 6.6.1, with our own scripts for the search, the relaxations and the size correction", "known_error": "As it's run here, against 9 measured levels of interstitials (all in Si or Ge), this method was 0.23 eV off on average, or 20% of the gap (54% at worst), and mostly too high, where guessing mid-gap is 26% off. Any that it didn't find in the gap (2) count as at its edge. That missed our pass mark, since it lacked over a fifth of the levels. It gave no value for 1 more. The tests of the method as it's run here weren't blind: the calculation, and our rules for which values count, were refined after results on those cases had been seen, though nothing was fitted to them."}, "values": {"host_band_gap_eV": 3.08, "stable_charges": [2, 1, 0], "further_charges_may_be_stable": true, "transition_levels": [{"charges": "+2/+1", "above_valence_band_eV": 1.36, "below_conduction_band_eV": 1.72}, {"charges": "+1/0", "above_valence_band_eV": null, "below_conduction_band_eV": null}], "capture_of_a_carrier": {"charge_before": 2, "captures": "electron", "zero_phonon_line_eV": 1.72, "relaxation_energy_eV": 0.41, "mean_phonon_energy_meV": null, "huang_rhys_factor": null, "classical_barrier_to_nonradiative_capture_eV": null, "emission_peak_if_radiative_eV": 1.31, "emission_width_at_300_K_eV": null}}}}, "agreement": "The functionals r²SCAN, HSE06 and DD-RSH-CAM agree that this defect can turn positive (a donor level), and that it is stable at a charge of +2, +1 and 0. A level counts here however deep it is, and needn't dope the crystal. Further charges may be stable in each. The one level that can be compared is (+2/+1): r²SCAN, HSE06 and DD-RSH-CAM put it 31%, 34% and 44% of the way up their gaps, and differ by 13% of the gap. Levels that aren't settled in r²SCAN, HSE06 and DD-RSH-CAM are left out of this comparison, and may differ more. These results aren't independent: the hybrids start from r²SCAN's structures and spins, or from each other's, and try no other charge, and r²SCAN takes HSE06's band edges.", "formation_energy_from_the_elements_in_mid_gap": {"about": "The guest comes from its element at 0 K, and any atom that it replaces returns to its own, so no compound limits their chemical potentials. The Fermi level is in the middle of HSE06's gap, and each method has its own lowest charge there. The elements have r²SCAN's structures and magnetic orders in each method, but for weak moments and moves worth under 0.05 eV, and any change that r²SCAN found in a larger supercell is added in each. Unless it's noted otherwise, the r²SCAN and rev-vdW-DF2 values are VASP's, shifted by our DFT code's difference from it on single points in r²SCAN. The HSE06 value comes from the same code and supercells as its levels, with no dispersion forces. The rev-vdW-DF2 value comes from single points in VASP on r²SCAN's structures and spins, at each charge within 0.5 eV of the lowest in r²SCAN. HSE06's and rev-vdW-DF2's formation energies haven't been checked against measurements.", "r²SCAN": {"program": "VASP, shifted towards our DFT code", "charge": 1, "energy_eV": 1.69}, "HSE06": {"no_value": "It isn't settled in this method."}, "rev-vdW-DF2": {"program": "VASP, shifted towards our DFT code", "charge": 1, "energy_eV": 2.22}, "agreement": {"on_the_sign": "they agree", "spread_eV": 0.53, "spread_as_percent_of_the_mean_size": 27}}, "explaining_quantities": {"about": "These are for the first supercell, and the charges that came out stable, except those whose energy is only an estimate. Each functional relaxes from the last one's structure, and stops once it's predicted to gain under 8 meV more (16 in r²SCAN, after its first step), so distances may be a few hundredths of an Å off its own minimum, or still the last one's. One k-point can split bonds that should be equal, by as much as 6% for a soft centre in a narrow gap, and so a splitting of that size doesn't show a real distortion. A guest's move off its site may be false too. Orbitals are Kohn–Sham ones at the supercell's one k-point, which misses the band edges, and count from that functional's own valence-band top with no correction for the cell's charge, so they aren't transition levels. The nearest atoms needn't all be bonded.", "host_band_edges_on_r²SCAN's_structure_with_the_mean_potentials_aligned": {"r²SCAN": {"valence_band_top_eV": 0.0, "conduction_band_bottom_eV": 1.86}, "HSE06": {"valence_band_top_eV": -0.34, "conduction_band_bottom_eV": 2.08}}, "host_static_permittivity_in_r²SCAN_principal_values": [9.5, 9.5, 9.5], "r²SCAN": {"moments_and_shares": "within VASP's atomic spheres", "by_charge": {"+2": {"no_atom_moved_in_this_functional": true, "nearest_atoms_Å": {"Se": [2.68, 2.68, 2.75, 2.76, 2.89, 2.93], "Zn": [2.68, 2.68, 2.69, 2.69]}, "largest_move_of_a_host_atom_Å": 0.26, "the_cell's_moment_μB": 4, "moment_on_the_guest_μB": 3.4, "highest_filled_orbital": {"eV": 0.19, "percent_on_the_guest": 64}, "lowest_empty_orbital": {"eV": 0.82, "percent_on_the_guest": 69}}, "+1": {"no_atom_moved_in_this_functional": true, "nearest_atoms_Å": {"Se": [2.53, 2.54, 2.54, 2.55], "Zn": [2.87, 2.87, 2.89, 2.9, 2.91, 2.93]}, "largest_move_of_a_host_atom_Å": 0.15, "the_cell's_moment_μB": 5, "moment_on_the_guest_μB": 3.7, "highest_filled_orbital": {"eV": 0.91, "percent_on_the_guest": 72}, "lowest_empty_orbital": {"eV": 2.76, "percent_on_the_guest": 2}}}}, "HSE06": {"moments_and_shares": "Hirshfeld's and Voronoi's, in our DFT code", "by_charge": {"+2": {"nearest_atoms_Å": {"Se": [2.68, 2.68, 2.74, 2.74, 2.89, 2.92], "Zn": [2.71, 2.71, 2.72, 2.72]}, "largest_move_of_a_host_atom_Å": 0.28, "the_cell's_moment_μB": 4, "moment_on_the_guest_μB": 3.67, "highest_filled_orbital": {"eV": -0.22, "percent_on_the_guest": 12}, "lowest_empty_orbital": {"eV": 1.9, "percent_on_the_guest": 62}}, "+1": {"nearest_atoms_Å": {"Se": [2.54, 2.54, 2.55, 2.55], "Zn": [2.89, 2.9, 2.91, 2.92, 2.92, 2.94]}, "largest_move_of_a_host_atom_Å": 0.13, "the_cell's_moment_μB": 5, "moment_on_the_guest_μB": 4.14, "highest_filled_orbital": {"eV": 0.65, "percent_on_the_guest": 54}, "lowest_empty_orbital": {"eV": 3.38, "percent_on_the_guest": 4}}}}, "DD-RSH-CAM": {"moments_and_shares": "Hirshfeld's and Voronoi's, in our DFT code", "by_charge": {"+2": {"nearest_atoms_Å": {"Se": [2.69, 2.69, 2.73, 2.74, 2.89, 2.9], "Zn": [2.72, 2.72, 2.73, 2.74]}, "largest_move_of_a_host_atom_Å": 0.29, "the_cell's_moment_μB": 4, "moment_on_the_guest_μB": 3.72, "highest_filled_orbital": {"eV": -0.23, "percent_on_the_guest": 0}, "lowest_empty_orbital": {"eV": 3.24, "percent_on_the_guest": 64}}, "+1": {"nearest_atoms_Å": {"Se": [2.54, 2.54, 2.55, 2.55], "Zn": [2.9, 2.91, 2.92, 2.93, 2.93, 2.94]}, "largest_move_of_a_host_atom_Å": 0.13, "the_cell's_moment_μB": 5, "moment_on_the_guest_μB": 4.26, "highest_filled_orbital": {"eV": 0.41, "percent_on_the_guest": 44}, "lowest_empty_orbital": {"eV": 4.03, "percent_on_the_guest": 5}}}}}, "structure": {"host": {"relaxed_in": "r²SCAN", "relaxed_by": "our DFT code", "cell": {"a": 5.667}, "sites": [["Zn", "4a", 0, 0, 0], ["Se", "4c", 0.25, 0.25, 0.25]], "starting_structure": "a measured one from the Crystallography Open Database"}, "defect_in_r²SCAN": {"supercell_vectors_Å": [[-8.5, 0.0, 8.5], [0.0, 8.5, 8.5], [-8.5, 8.5, 0.0]], "the_16_nearest_atoms_from_the_guest_by_charge_Å": {"+2": [["Se", -2.68, 0.01, 0.02], ["Se", 2.68, 0.01, -0.02], ["Zn", -1.49, -1.61, 1.54], ["Zn", 1.49, -1.61, -1.55], ["Zn", 1.48, 1.65, 1.52], ["Zn", -1.48, 1.65, -1.54], ["Se", -0.01, 0.01, 2.75], ["Se", 0.01, 0.01, -2.76], ["Se", 0.0, -2.89, 0.0], ["Se", 0.0, 2.93, -0.01], ["Zn", 4.19, -1.41, 1.44], ["Zn", -4.19, -1.41, -1.45], ["Zn", -4.21, 1.46, 1.45], ["Zn", 4.21, 1.46, -1.46], ["Zn", 1.45, -1.41, 4.24], ["Zn", -1.45, -1.41, -4.25]], "+1": [["Se", -1.48, -1.45, -1.46], ["Se", 1.46, 1.49, -1.44], ["Se", 1.46, -1.45, 1.49], ["Se", -1.46, 1.48, 1.47], ["Zn", -0.01, -2.87, 0.01], ["Zn", 0.0, 0.02, -2.87], ["Zn", 2.89, 0.02, 0.01], ["Zn", -2.9, 0.02, 0.01], ["Zn", -0.01, 0.03, 2.91], ["Zn", 0.0, 2.93, 0.02], ["Se", 1.42, -1.41, -4.23], ["Se", 1.42, -4.24, -1.4], ["Se", 4.25, -1.41, -1.41], ["Se", -1.43, 1.44, -4.24], ["Se", -1.43, -4.24, 1.44], ["Se", -4.26, -1.41, 1.44]]}}}, "notes": {"on all the methods": ["Charges from +4 to −2 were calculated, in a supercell of 54 atoms whose images lie 12.0 Å apart. There, at one mean-value k-point, away from Γ, VASP relaxed 87 defect structures with PBEsol, and then, with r²SCAN, the best at each charge that the defect held. A relaxation stops, often at its first step in the second functional, once it is predicted to gain under 4 meV more in the first or 8 meV in the second (16 after its first step), and that gain is counted. One that runs out of steps may have up to 50 meV left. The size correction (after Kumagai and Oba) uses a static permittivity of 9.5. Of the structures in PBEsol, 36 began from random places, at charges of +3, +2 and +1. Where PBEsol left other forms near the best there, the lowest few were relaxed in r²SCAN too. Last, five in PBEsol began from the best structure of a nearby charge. That stage, with its finds carried to nearby charges, lowered the first supercell's own state by 0.08 eV at +3 and 0.12 eV at +1.", "Only its likeliest places and some random ones were calculated, so a lower one may have been missed.", "A guest that takes a host atom's site, and leaves that atom between the others, can count as this defect too, but the search often misses such forms. The values aren't compared with those of the two as separate defects, which may cost less.", "Only the nearest neighbours are listed, so longer bonds may be left out.", "Every value leaves out spin–orbit coupling, which in r²SCAN narrows the host's gap by 0.12 eV (7%).", "The host was relaxed with its symmetry kept. On a coarser k-mesh that both codes took, VASP's gap with the supercell's PAW files differs from our DFT code's in HSE06 by −0.020 eV (−0.8%), and in DD-RSH-CAM by −0.033 eV (−1.1%).", "DD-RSH-CAM's share of exact exchange comes from the electronic permittivity in r²SCAN, and wasn't made self-consistent. Fitted to the screening in the random-phase approximation on r²SCAN's bands, its inverse range is 1.23 Å⁻¹.", "The search can still miss a lower structure. In 91 settled defects of a random sample, twelve further random starting structures at each charge that they held lowered the least energy at some Fermi level by over 0.1 eV in 11, in r²SCAN's first supercell. The median of those falls was 0.4 eV (17% of the gap), and the largest 1.9 eV. Counting unstable charges too, 27 of 424 states fell by over 0.1 eV. This record's values include no such further random structures.", "At a charge of +3 and +1, the stage with random starts replaced the search's earlier state, for a gain of under 0.5 eV. That earlier state didn't go on to any larger supercell or hybrid, where it could be the lower. ", "To scale any error here, 0.1 eV is 4.1% of this crystal's gap in HSE06. The tests and other runs of ours that the methods' notes cite mostly used earlier builds of the programs."], "on r²SCAN": ["Aligned by the mean electrostatic potential, HSE06's valence-band top lies 0.34 eV below r²SCAN's, and its conduction-band bottom 0.22 eV above r²SCAN's, whose gap is 1.86 eV with the supercell's settings. Unless it is said below, a deep level stays put while those edges move, so its depth changes by that edge's shift.", "With r²SCAN, VASP also relaxed the states that are stable or nearly so in a larger supercell, of 128 atoms whose images lie 16.0 Å apart, and corrected them likewise. That changed their energies by −0.16 eV at +3, −0.06 eV at +2 and −0.02 eV at +1. The results include those changes, while the structures and the relaxation that follows a capture are the first cell's. Any other charge takes the change of the nearest one that was repeated. Counting from the valence-band top, the first cell alone gave (+2/+1) at 0.70 eV; (+1/0) not settled.", "The level (+1/0) isn't given: a further electron may well be held like the one before it, but this method can't show how deeply. It isn't known whether the defect can turn negative.", "At a charge of +2, with four unpaired electrons and 96% of the atoms' spin on one Cr, it has 4 Zn at 2.69 Å and 6 Se at 2.68 to 2.93 Å. At a charge of +1, with five unpaired electrons and 93% of the atoms' spin on one Cr, it has 4 Se at 2.54 Å and 6 Zn at 2.87 to 2.93 Å.", "At a charge of +2 the defect can capture an electron from the conduction-band bottom, which frees 1.68 eV. The atoms then rearrange, by 18.4 amu^½ Å in mass-weighted distance, and give 0.44 eV to phonons, so the emission peaks at 1.24 eV. Of that relaxation, 0.10 eV is the correction for the cell's size, mostly for the ions' polarisation beyond it. The motion and its forces are only those within the cell. An atom moves by 1.5 Å or more, even to the nearest copy of the final structure. Any error in HSE06's gap passes into these energies. So this capture's relaxation probably includes a step from one well to another, which one pair of parabolas doesn't describe, and no phonon energy, Huang–Rhys factor, barrier or width is given. This isn't the light of a transition within Cr's own d or f shells, which wasn't calculated. In our tests of an earlier version of this method in GaN, emission peaks were 0.15 to 0.9 eV too low, or 4 to 26% of its gap.", "Where Cr has a partly filled d or f shell, its levels are less sure, since r²SCAN misplaces such a shell. At a charge of +4 a state with four unpaired electrons lay lowest in PBEsol, but had some of its charge in a band. So the one that was kept, with two unpaired electrons, may be an excited state, and that charge more stable than it seems.", "These further numbers aren't settled. By r²SCAN's own states, at +4, +3, +2, +1, 0, −1 and −2, (+1/0) lies 1.84 eV inside the conduction band.", "These numbers aren't settled, and are only for information. With the Fermi level at the valence-band top, the formation energy came out at 2.88 eV or less at a charge of 0. A bound isn't a run's energy, but that of the next charge with a weakly bound carrier added.", "No formation energy is given at a charge of +4, where the spin that lay lowest in PBEsol had some of its charge in a band, so that the one that was kept may be an excited state.", "With the Fermi level less than 0.13 eV above the valence-band top its energy is below zero, so it would form until it had pushed the Fermi level back.", "The size correction reaches 2.1 eV in the first supercell, so the energy at a charge of +3 is less sure. HSE06 often makes so wide a gap too narrow, by a few tenths of an eV or, in the widest, by over 2 eV, so levels may lie further from one edge or both than is given, and one just inside the true gap may be missed. The edges' error also passes into the formation energies of charged states, and of those with a shallow or localised carrier.", "The chemical potentials rest on energies at 0 K in r²SCAN, by our DFT code, of the elements, the host and any competing phases, each relaxed within its symmetry and searched for lower magnetic states in small cells. Those phases were picked from lists of known and predicted crystals by earlier calculations and learned potentials' estimates, so one may have been missed. Unmeasured cells that seem to be only the host with a little of the guest weren't counted."], "on HSE06": ["Our DFT code then relaxed the perfect cell and seven of the defect's structures in HSE06, on the same lattice. The perfect cell's atoms hardly moved. The valence-band top is the perfect cell's highest level, moved by HSE06's step from its k-point to the true top, and the gap of 2.4 eV is HSE06's by our DFT code.", "At each structure's end our DFT code searched for a lower electronic state, with the net spin free. The atoms were held in that search, so it can miss a state that is lower only once they have moved. At a charge of 0 the state that counts is that search's, with six unpaired electrons, and lies 0.05 eV below the state with four unpaired electrons from which the search began, which is part of its gain on relaxing.", "With r²SCAN, VASP also relaxed the states that are stable or nearly so in a larger supercell, of 128 atoms whose images lie 16.0 Å apart, and corrected them likewise. That changed their energies by −0.16 eV at +3, −0.06 eV at +2 and −0.02 eV at +1. HSE06 wasn't run in that cell, and its energies at those charges are given the same changes. Any other charge takes the change of the nearest one that was repeated.", "As the Fermi level rises through the gap, the defect's charge goes from +2 to +1, then 0. (+2/+1) lies 0.82 eV above the valence-band top and 1.60 eV below the conduction-band bottom. (+1/0) isn't settled: at a charge of 0, a further electron may well be held like the one before it, but this method can't show by how much. It isn't known whether the defect can turn negative.", "Counting from the valence-band top, the study from r²SCAN's energies, in the same gap, has (+2/+1) at 0.74 eV; (+1/0) not settled.", "At a charge of +2, with four unpaired electrons and 91% of the atoms' spin on one Cr, it has 6 Se at 2.68 to 2.92 Å and 4 Zn at 2.71 Å. At a charge of +1, with five unpaired electrons and 83% of the atoms' spin on one Cr, it has 4 Se at 2.54 Å and 6 Zn at 2.89 to 2.94 Å.", "The defect's own relaxation in HSE06 gained 0.02 eV at +4, 0.02 eV at +3, 0.01 eV at +2, 0.01 eV at +1 and 0.05 eV at 0.", "At a charge of +2 the defect can capture an electron from the conduction-band bottom, which frees 1.60 eV. The atoms then rearrange, by 18.6 amu^½ Å in mass-weighted distance, and give 0.48 eV to phonons, so the emission peaks at 1.12 eV. Of that relaxation, 0.10 eV is the correction for the cell's size, mostly for the ions' polarisation beyond it. The motion and its forces are only those within the cell. An atom moves by 1.5 Å or more, even to the nearest copy of the final structure. Any error in HSE06's gap passes into these energies. So this capture's relaxation probably includes a step from one well to another, which one pair of parabolas doesn't describe, and no phonon energy, Huang–Rhys factor, barrier or width is given. This isn't the light of a transition within Cr's own d or f shells, which wasn't calculated. This hybrid's light, as it's calculated here, wasn't checked against measurement.", "Where Cr has a partly filled d or f shell, its levels are less sure, since its starting structures and spins come from semilocal functionals, and a hybrid too can misplace such a shell.", "These further numbers aren't settled. By HSE06's own states, at +4, +3, +2, +1 and 0, (+1/0) lies 0.84 eV inside the conduction band. The energy of so spread an electron depends on the cell. At its one k-point, the perfect crystal's lowest empty level lies 1.12 eV above the conduction-band bottom, and the electron gains up to 0.11 eV by exchange with itself.", "HSE06 often makes so wide a gap too narrow, by a few tenths of an eV or, in the widest, by over 2 eV, so levels may lie further from one edge or both than is given, and one just inside the true gap may be missed."], "on DD-RSH-CAM": ["Our DFT code then relaxed the perfect cell and seven of the defect's structures in DD-RSH-CAM, on the same lattice. The perfect cell's atoms hardly moved. The valence-band top is the perfect cell's highest level, moved by DD-RSH-CAM's step from its k-point to the true top, and the gap of 3.1 eV is DD-RSH-CAM's by our DFT code. DD-RSH-CAM's share of exact exchange falls from 100% at short range to 16% at long range, which is the inverse of the crystal's electronic permittivity, and is half way between at 0.4 Å.", "At each structure's end our DFT code searched for a lower electronic state, with the net spin free. The atoms were held in that search, so it can miss a state that is lower only once they have moved. At a charge of 0 the state that counts is that search's, with six unpaired electrons, and lies 0.05 eV below the state with four unpaired electrons from which the search began, which is part of its gain on relaxing.", "With r²SCAN, VASP also relaxed the states that are stable or nearly so in a larger supercell, of 128 atoms whose images lie 16.0 Å apart, and corrected them likewise. That changed their energies by −0.16 eV at +3, −0.06 eV at +2 and −0.02 eV at +1. DD-RSH-CAM wasn't run in that cell, and its energies at those charges are given the same changes. Any other charge takes the change of the nearest one that was repeated.", "As the Fermi level rises through the gap, the defect's charge goes from +2 to +1, then 0. (+2/+1) lies 1.36 eV above the valence-band top and 1.72 eV below the conduction-band bottom. (+1/0) isn't settled: at a charge of 0, a further electron may well be held like the one before it, but this method can't show by how much. It isn't known whether the defect can turn negative.", "Counting from the valence-band top, the study from r²SCAN's energies, in HSE06's gap of 2.4 eV, has (+2/+1) at 0.74 eV; (+1/0) not settled. That puts (+2/+1) 1.68 eV below HSE06's conduction-band bottom.", "At a charge of +2, with four unpaired electrons and 93% of the atoms' spin on one Cr, it has 6 Se at 2.69 to 2.90 Å and 4 Zn at 2.73 Å. At a charge of +1, with five unpaired electrons and 85% of the atoms' spin on one Cr, it has 4 Se at 2.55 Å and 6 Zn at 2.90 to 2.94 Å.", "In DD-RSH-CAM some of the charge is in a band at a charge of +4, so that state is left out.", "The defect's own relaxation in DD-RSH-CAM gained 0.06 eV at +3, 0.03 eV at +2, 0.02 eV at +1 and 0.07 eV at 0.", "At a charge of +2 the defect can capture an electron from the conduction-band bottom, which frees 1.72 eV. The atoms then rearrange, by 18.7 amu^½ Å in mass-weighted distance, and give 0.41 eV to phonons, so the emission peaks at 1.31 eV. Of that relaxation, 0.10 eV is the correction for the cell's size, mostly for the ions' polarisation beyond it. The motion and its forces are only those within the cell. An atom moves by 1.5 Å or more, even to the nearest copy of the final structure. Any error in DD-RSH-CAM's gap passes into these energies. So this capture's relaxation probably includes a step from one well to another, which one pair of parabolas doesn't describe, and no phonon energy, Huang–Rhys factor, barrier or width is given. This isn't the light of a transition within Cr's own d or f shells, which wasn't calculated. This hybrid's light, as it's calculated here, wasn't checked against measurement.", "Where Cr has a partly filled d or f shell, its levels are less sure, since its starting structures and spins come from semilocal functionals, and a hybrid too can misplace such a shell.", "These further numbers aren't settled. By DD-RSH-CAM's own states, at +4, +3, +2, +1 and 0, (+1/0) lies 0.59 eV inside the conduction band. The energy of so spread an electron depends on the cell. At its one k-point, the perfect crystal's lowest empty level lies 1.11 eV above the conduction-band bottom, and the electron gains up to 0.26 eV by exchange with itself."]}, "run_times": ["HSE06 single point, with a search for lower states, in our DFT code (54 atoms): 13 s on one H200.", "HSE06 relaxation, with a search for lower states, in our DFT code (54 atoms): 11 s on one H200.", "HSE06 band edges of the host in our DFT code (2 atoms): 9 s on 16 vCPUs (Intel Xeon).", "HSE06 relaxation, with a search for lower states, in our DFT code, 8 runs (55 atoms): 498 to 1,853 s each on 8 vCPUs (AMD EPYC, Intel Xeon).", "DD-RSH-CAM single point, with a search for lower states, in our DFT code (54 atoms): 21 s on one H200.", "DD-RSH-CAM relaxation, with a search for lower states, in our DFT code (54 atoms): 12 s on one H200.", "DD-RSH-CAM band edges of the host in our DFT code (2 atoms): 11 s on 16 vCPUs (Intel Xeon).", "DD-RSH-CAM relaxation, with a search for lower states, in our DFT code, 8 runs (55 atoms): 650 to 11,077 s each on 8 vCPUs (AMD EPYC, Intel Xeon).", "HSE06 single point, with a search for lower states, in our DFT code (55 atoms): 283 s on 8 vCPUs (AMD EPYC).", "DD-RSH-CAM single point, with a search for lower states, in our DFT code (55 atoms): 534 s on 8 vCPUs (AMD EPYC).", "HSE06 single point of a reference in our DFT code (2 atoms): 29 s on 8 vCPUs (AMD EPYC).", "r²SCAN single point, with a search for lower states, in our DFT code, 3 runs (54 to 55 atoms): 41 to 109 s each on 8 vCPUs (AMD EPYC).", "r²SCAN single point of a reference in our DFT code (2 atoms): 8 s on 8 vCPUs (AMD EPYC)."]}